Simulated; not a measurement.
{"material": "Zr₅Ge₃ on InGaAs₂(001)", "family": "metallic compounds on III–V and II–VI semiconductors", "design": {"semiconductor": "InGaAs2", "face": "(001)", "contact": "Zr5Ge3"}, "name": "Zr₅Ge₃ on InGaAs₂(001)", "semiconductor": "InGaAs2", "semiconductor_face": "(001)", "contact": "Zr5Ge3", "contact_structure": "Mn₅Si₃ type", "contact_space_group": "P6_3/mcm", "spin": "none, so any magnetic order is left out", "terminating_element": null, "segregated_element": null, "method": "Periodic cells of alternating semiconductor and contact, each with two interfaces and its own orientation of the contact, which takes the strain. The learned potential PET-MAD chose each cell's endings and arrangement. Our DFT code then relaxed all but the semiconductor's middle in r²SCAN (with that build's own PAW datasets, at 480 eV). That build's own runs of the bulk crystals set its energies and levels against tables of the crystals' lattices, energies of formation and HSE06 band edges. Those tables and the comparison with measurements were made beforehand, with older builds of our DFT code. A barrier joins r²SCAN's Fermi level to the bulk's HSE06 band edges through the electrostatic potential in that middle, with spin–orbit coupling in the valence edge. It and the interface energy are means of the cell's two interfaces. The interface energy is against the bulk semiconductor and the strained contact, whose strain energy is the learned potential's, at the chemical potentials given, which are in the middle of any range that is left free, and against the pure element for any added atoms. That with no reservoir has each cell at the potentials that favour it least, of those that the two crystals allow with the difference between the two mixed elements held as given. A relaxation has settled once its forces are under 0.12 eV/Å and the next step promises under 0.03 eV, or once they are under 0.35 eV/Å and two steps have gained under 0.03 eV.", "check_against_measurements": {"summary": "This method failed its comparison with measurements on such contacts. Against 47 published barriers of cleanly laid contacts on III–V crystals, nearly all pure metals and two on an antimony-covered face, it was 0.30 eV off (root mean square), and 0.19 eV too low on average. The difference between two contacts on one crystal was 0.22 eV off, which is worse than the 0.17 eV of predicting none, though the difference between two semiconductors under one metal did beat that. These compounds, the ordered alloys and interface energies are unchecked. So these values are this method's, and aren't known to be a real contact's.", "properties": {}}, "notes": ["arsenic's chemical potential is against its layers as r²SCAN relaxed them, which lie much further apart than in grey arsenic", "every interface is clean and at 0 K; the search lets the outer 3 to 4 Å of each crystal mix, which for a reactive metal can take up most or all of the contact, as that may be only 11 Å thick", "the search is short and can miss the lowest arrangement, and the barriers have no image lowering or band bending", "the k-mesh is shifted to leave out the zone's centre, so states at a band's very edge aren't sampled; a negative barrier means that the Fermi level lies in the band, and its size is rough", "VASP supplied the band edges' small steps from the k-mesh to the true extrema, and the spin–orbit shift", "the two mixed elements' chemical potentials differ as the energies of formation of InAs and GaAs do, or as nearly as the contact allows", "InGaAs₂ is an ordered crystal, which stands for the alloy with equal parts"], "caution": "Some of these results are doubtful; see the notes after them.", "electron_barrier_eV": -0.23, "hole_barrier_eV": 0.75, "hse06_band_gap_eV": 0.52, "interface_energy_J_per_m2": 0.17, "interface_energy_with_no_reservoir_J_per_m2": 1.05, "values_are": "means over the cells", "cells_without_a_result": 0, "barrier_standard_error_eV": 0.42, "barrier_standard_error_is": "from the difference between a cell's two interfaces", "chemical_potentials_against_the_elements_eV": {"In": -0.36, "Ga": -0.49, "As": -0.36, "Zr": -0.71, "Ge": -1.18}, "cells": [{"contact_face": "(11-21)", "contact_strains_percent": [-5.1, -6.2], "area_angstrom2": 86.3, "formula": "As45Ga20Ge18In20Zr41", "electron_barrier_eV": -0.23, "hole_barrier_eV": 0.75, "interface_energy_J_per_m2": 0.17, "rough_electron_barriers_at_the_semiconductors_upper_and_lower_faces_from_the_field_in_its_middle_eV": [0.19, -0.66], "depth_of_the_deepest_atom_whose_bonding_differs_from_the_bulks_angstrom": 4.6, "k_mesh": [4, 4, 1], "largest_force_eV_per_angstrom": 0.06, "relaxation_settled": true, "thickest_mixed_layer_angstrom": 4.9, "contact_atoms": 59, "contact_atoms_over_3.6_angstrom_from_the_semiconductors": 30, "structure_from_the_learned_potential": {"lattice_angstrom": [[4.154, 8.308, 0.0], [-8.308, 4.154, 0.0], [-3.281, 2.726, 37.722]], "species": ["Ge", "Ge", "Ge", "Zr", "Zr", "Ge", "Ge", "Ge", "Zr", "Zr", "Zr", "Zr", "Zr", "Zr", "As", "Zr", "Zr", "As", "As", "As", "As", "In", "In", "In", "In", "Zr", "In", "As", "Zr", "As", "As", "As", "As", "Ga", "Ga", "Ga", "Ga", "Ga", "As", "As", "As", "As", "As", "In", "In", "In", "In", "In", "As", "As", "As", "As", "As", "Ga", "Ga", "Ga", "Ga", "Ga", "As", "As", "As", "As", "As", "In", "In", "In", "In", "In", "As", "As", "As", "As", "As", "Ga", "Ga", "Ga", "Ga", "Ga", "As", "As", "As", "As", "As", "In", "In", "In", "In", "In", "As", "As", "As", "As", "As", "Ga", "Ga", "Ga", "Zr", "Ga", "Ga", "As", "As", "Zr", "As", "As", "As", "Zr", "Zr", "Zr", "Zr", "Zr", "Zr", "Zr", "Ge", "Ge", "Ge", "Zr", "Zr", "Ge", "Ge", "Ge", "Zr", "Zr", "Zr", "Zr", "Zr", "Zr", "Zr", "Zr", "Ge", "Ge", "Ge", "Zr", "Zr", "Ge", "Ge", "Ge", "Zr", "Zr", "Zr", "Zr", "Zr", "Zr", "Zr", "Zr"], "cartesian_positions_angstrom": [[-5.444, 4.565, -15.943], [2.027, 7.034, -15.942], [-2.844, 9.259, -15.628], [-4.317, 6.957, -15.586], [-0.27, 8.335, -15.588], [-1.778, 6.069, -15.458], [1.616, 4.192, -15.326], [-3.401, 2.615, -15.336], [-0.89, 3.414, -15.427], [-1.49, 10.817, -13.836], [-1.75, 0.821, -13.97], [-6.812, 5.87, -13.787], [-4.861, 9.636, -13.813], [0.21, 5.86, -13.621], [-3.838, 11.916, -13.34], [-3.134, 4.68, -13.45], [-2.211, 7.811, -13.14], [-4.659, 7.028, -12.851], [0.235, 8.562, -12.722], [-0.681, 3.173, -12.756], [-5.202, 4.128, -11.699], [1.679, 5.135, -11.122], [-1.732, 9.929, -10.777], [-1.586, 6.199, -10.636], [-2.09, 3.323, -10.362], [-4.014, 8.057, -10.442], [-6.4, 6.236, -10.344], [-4.474, 10.31, -9.242], [2.284, 8.259, -8.55], [0.148, 10.237, -8.848], [0.264, 6.282, -8.733], [-0.165, 2.097, -8.736], [-4.029, 6.143, -8.729], [-3.996, 4.009, -7.4], [-4.285, 8.328, -7.427], [0.393, -0.107, -7.31], [0.054, 4.201, -7.344], [-0.27, 8.264, -7.254], [-5.989, 4.142, -5.92], [2.071, 4.145, -5.95], [1.95, 8.298, -5.916], [-2.002, 4.159, -5.963], [-2.28, 8.336, -5.949], [-2.077, 10.385, -4.323], [-6.231, 6.231, -4.323], [2.077, 6.231, -4.323], [-2.077, 2.077, -4.323], [-2.077, 6.231, -4.323], [-4.154, 2.077, -2.726], [-4.154, 6.231, -2.726], [-4.154, 10.385, -2.726], [-0.0, 2.077, -2.726], [-0.0, 6.231, -2.726], [-4.154, 4.154, -1.363], [-4.154, 8.308, -1.363], [0.0, 0.0, -1.363], [-0.0, 4.154, -1.363], [-0.0, 8.308, -1.363], [-6.231, 4.154, 0.0], [2.077, 4.154, 0.0], [2.077, 8.308, 0.0], [-2.077, 4.154, 0.0], [-2.077, 8.308, 0.0], [-2.077, 10.385, 1.597], [-6.231, 6.231, 1.597], [2.077, 6.231, 1.597], [-2.077, 2.077, 1.597], [-2.077, 6.231, 1.597], [-4.154, 2.077, 3.195], [-4.154, 6.231, 3.195], [-4.154, 10.385, 3.195], [-0.0, 2.077, 3.195], [-0.0, 6.231, 3.195], [-4.154, 4.154, 4.557], [-4.154, 8.308, 4.557], [0.0, 0.0, 4.557], [-0.0, 4.154, 4.557], [-0.0, 8.308, 4.557], [-6.235, 4.164, 5.964], [2.065, 4.078, 5.931], [2.072, 8.296, 5.87], [-2.057, 4.189, 5.902], [-2.078, 8.274, 5.973], [1.779, 6.206, 7.398], [-1.856, 2.069, 7.408], [-2.029, 10.372, 7.57], [-2.052, 6.186, 7.62], [-6.232, 6.206, 7.644], [-4.459, 10.36, 8.98], [-3.879, 2.372, 8.98], [-0.044, 6.33, 9.295], [0.014, 2.046, 9.244], [-4.15, 6.231, 9.398], [-2.931, 8.404, 9.944], [-4.115, 12.297, 10.569], [-3.147, 4.103, 10.634], [-0.343, 8.789, 10.744], [-0.002, 4.17, 10.681], [-5.44, 8.715, 10.765], [-2.15, 10.724, 11.25], [2.575, 6.624, 12.368], [-4.186, 6.307, 12.335], [-6.566, 5.388, 12.395], [-1.655, 7.002, 12.429], [-2.789, 1.852, 12.669], [1.545, 3.942, 13.16], [-3.283, 9.233, 13.188], [-1.713, 4.267, 13.183], [-5.015, 3.133, 13.414], [-0.556, 0.668, 13.458], [0.433, 7.915, 13.732], [2.675, 6.333, 15.07], [-3.128, 11.35, 14.963], [0.139, 5.452, 14.968], [-4.76, 7.85, 15.05], [-2.217, 6.928, 15.176], [-6.219, 5.596, 15.174], [-3.642, 4.626, 15.17], [-0.268, 2.721, 15.418], [-1.11, 9.333, 15.583], [-2.791, 1.975, 15.966], [0.597, 7.218, 17.008], [3.785, 8.347, 16.981], [-1.53, 4.756, 16.941], [-5.491, 3.458, 16.94], [-3.536, 9.325, 17.022], [1.659, 4.092, 17.001], [-4.212, 6.222, 17.596], [-6.703, 5.625, 18.201], [-1.862, 7.231, 18.196], [-3.335, 3.562, 18.587], [-0.743, 2.769, 18.661], [-0.776, 9.683, 18.658], [1.815, 8.887, 18.75], [-3.101, 11.007, 19.122], [0.342, 5.217, 19.116], [2.702, 6.252, 19.654], [-6.301, 7.317, 20.305], [-3.197, 8.319, 20.309], [-0.141, 0.723, 20.371], [-0.009, 7.675, 20.378], [-2.108, 5.199, 20.34], [-5.295, 4.174, 20.334], [-2.872, 2.179, 21.29]]}, "structure_relaxed_in_r2scan": {"lattice_angstrom": [[4.154, 8.308, 0.0], [-8.308, 4.154, 0.0], [-3.308, 2.747, 37.737]], "species": ["Ge", "Ge", "Ge", "Zr", "Zr", "Ge", "Ge", "Ge", "Zr", "Zr", "Zr", "Zr", "Zr", "Zr", "As", "Zr", "Zr", "As", "As", "As", "As", "In", "In", "In", "In", "Zr", "In", "As", "Zr", "As", "As", "As", "As", "Ga", "Ga", "Ga", "Ga", "Ga", "As", "As", "As", "As", "As", "In", "In", "In", "In", "In", "As", "As", "As", "As", "As", "Ga", "Ga", "Ga", "Ga", "Ga", "As", "As", "As", "As", "As", "In", "In", "In", "In", "In", "As", "As", "As", "As", "As", "Ga", "Ga", "Ga", "Ga", "Ga", "As", "As", "As", "As", "As", "In", "In", "In", "In", "In", "As", "As", "As", "As", "As", "Ga", "Ga", "Ga", "Zr", "Ga", "Ga", "As", "As", "Zr", "As", "As", "As", "Zr", "Zr", "Zr", "Zr", "Zr", "Zr", "Zr", "Ge", "Ge", "Ge", "Zr", "Zr", "Ge", "Ge", "Ge", "Zr", "Zr", "Zr", "Zr", "Zr", "Zr", "Zr", "Zr", "Ge", "Ge", "Ge", "Zr", "Zr", "Ge", "Ge", "Ge", "Zr", "Zr", "Zr", "Zr", "Zr", "Zr", "Zr", "Zr"], "cartesian_positions_angstrom": [[-5.399, 4.559, -15.951], [2.055, 7.041, -15.937], [-2.834, 9.288, -15.653], [-4.3, 6.978, -15.605], [-0.269, 8.353, -15.61], [-1.762, 6.086, -15.507], [1.638, 4.2, -15.353], [-3.39, 2.626, -15.381], [-0.887, 3.447, -15.456], [-1.476, 10.814, -13.833], [-1.742, 0.834, -14.028], [-6.785, 5.922, -13.83], [-4.833, 9.627, -13.808], [0.238, 5.854, -13.652], [-3.804, 11.951, -13.406], [-3.146, 4.689, -13.535], [-2.186, 7.834, -13.16], [-4.612, 7.013, -12.869], [0.261, 8.592, -12.762], [-0.704, 3.173, -12.776], [-5.108, 4.131, -11.699], [1.669, 5.044, -11.18], [-1.714, 9.933, -10.789], [-1.372, 6.29, -10.753], [-2.079, 3.434, -10.36], [-4.007, 8.059, -10.46], [-6.372, 6.205, -10.324], [-4.39, 10.226, -9.118], [2.356, 8.192, -8.492], [0.187, 10.164, -8.822], [0.282, 6.306, -8.659], [-0.171, 2.072, -8.745], [-4.007, 6.154, -8.71], [-3.956, 3.974, -7.443], [-4.298, 8.286, -7.397], [0.434, -0.093, -7.207], [0.048, 4.175, -7.368], [-0.308, 8.26, -7.199], [-5.906, 4.141, -5.896], [2.048, 4.144, -5.94], [1.847, 8.314, -5.879], [-1.99, 4.146, -5.968], [-2.319, 8.326, -5.91], [-2.077, 10.385, -4.323], [-6.231, 6.231, -4.323], [2.077, 6.231, -4.323], [-2.077, 2.077, -4.323], [-2.077, 6.231, -4.323], [-4.154, 2.077, -2.726], [-4.154, 6.231, -2.726], [-4.154, 10.385, -2.726], [0.0, 2.077, -2.726], [0.0, 6.231, -2.726], [-4.154, 4.154, -1.363], [-4.154, 8.308, -1.363], [0.0, 0.0, -1.363], [0.0, 4.154, -1.363], [0.0, 8.308, -1.363], [-6.231, 4.154, 0.0], [2.077, 4.154, 0.0], [2.077, 8.308, 0.0], [-2.077, 4.154, 0.0], [-2.077, 8.308, 0.0], [-2.077, 10.385, 1.597], [-6.231, 6.231, 1.597], [2.077, 6.231, 1.597], [-2.077, 2.077, 1.597], [-2.077, 6.231, 1.597], [-4.154, 2.077, 3.195], [-4.154, 6.231, 3.195], [-4.154, 10.385, 3.195], [0.0, 2.077, 3.195], [0.0, 6.231, 3.195], [-4.154, 4.154, 4.557], [-4.154, 8.308, 4.557], [0.0, 0.0, 4.557], [0.0, 4.154, 4.557], [0.0, 8.308, 4.557], [-6.231, 4.168, 5.948], [2.062, 4.078, 5.92], [2.072, 8.29, 5.868], [-2.054, 4.179, 5.899], [-2.078, 8.276, 5.953], [1.789, 6.2, 7.416], [-1.867, 2.058, 7.427], [-2.071, 10.374, 7.564], [-2.016, 6.197, 7.612], [-6.205, 6.207, 7.654], [-4.432, 10.326, 8.954], [-3.926, 2.398, 8.943], [-0.034, 6.359, 9.292], [0.031, 2.03, 9.23], [-4.083, 6.22, 9.356], [-2.912, 8.37, 10.135], [-4.154, 12.259, 10.551], [-3.102, 4.085, 10.652], [-0.297, 8.82, 10.734], [-0.108, 4.164, 10.662], [-5.42, 8.745, 10.795], [-2.152, 10.759, 11.255], [2.527, 6.651, 12.334], [-4.184, 6.36, 12.213], [-6.545, 5.434, 12.404], [-1.651, 7.012, 12.413], [-2.763, 1.846, 12.725], [1.527, 3.969, 13.162], [-3.29, 9.27, 13.182], [-1.715, 4.274, 13.174], [-4.98, 3.188, 13.358], [-0.515, 0.674, 13.451], [0.424, 7.916, 13.722], [2.676, 6.36, 15.041], [-3.109, 11.357, 14.955], [0.132, 5.47, 14.96], [-4.766, 7.883, 15.046], [-2.239, 6.947, 15.155], [-6.198, 5.611, 15.168], [-3.643, 4.641, 15.192], [-0.278, 2.747, 15.401], [-1.12, 9.384, 15.546], [-2.78, 1.973, 15.994], [0.555, 7.247, 16.997], [3.8, 8.377, 16.969], [-1.55, 4.775, 16.936], [-5.478, 3.487, 16.939], [-3.535, 9.348, 17.003], [1.65, 4.125, 16.98], [-4.228, 6.264, 17.6], [-6.707, 5.657, 18.184], [-1.879, 7.26, 18.187], [-3.344, 3.604, 18.631], [-0.76, 2.79, 18.637], [-0.769, 9.716, 18.628], [1.813, 8.901, 18.679], [-3.12, 11.025, 19.113], [0.344, 5.243, 19.108], [2.694, 6.273, 19.647], [-6.301, 7.345, 20.29], [-3.19, 8.362, 20.309], [-0.189, 0.752, 20.365], [0.003, 7.729, 20.368], [-2.086, 5.236, 20.329], [-5.328, 4.174, 20.329], [-2.882, 2.236, 21.318]]}}], "notes_on_the_results": {"notes": ["in cell 1 the two interfaces together are rich in the semiconductor's anions, as the search could choose among a face's endings and add atoms; a real contact with fewer to draw on could have another barrier", "at electron barriers under 0.17 eV the Fermi level is inside r²SCAN's own conduction band, whose electrons may hold the barrier up", "in its cell the two crystals have mixed, so the interface isn't abrupt: the barrier there is that of the mixed layer found, and not of the contact's own crystal and face, and the interface energy includes the heat of that reaction, as far as this thin cell and short search let it go", "the search could add or remove atoms at the chemical potentials given, as if from a reservoir, and the interface energy includes what that gained; had the two crystals been their only source, with pure elements left over or the alloy's proportions shifted, the same cells would give 1.05 J/m², or less if those elements reacted in turn", "along (001) this ordered alloy is a stack of pure planes, and the search tried only three of each face's four endings, so which parent compound's layer meets the contact, and a surplus of up to a plane, may come from that limit or from only a slight preference", "the calculated gap is 0.2 to 0.4 eV narrower than the measured one"]}, "run_times": ["structure search with the learned potential PET-MAD (144 atoms): 1,067 s on 16 vCPUs (AMD EPYC).", "r²SCAN relaxation of a contact's cell in our DFT code (144 atoms): 214 s on 32 vCPUs (AMD EPYC).", "r²SCAN single point of a contact's cell in our DFT code (144 atoms): 174 s on 32 vCPUs (Intel Xeon).", "r²SCAN single point of the bulk semiconductor in our DFT code (4 atoms): 7 s on 16 vCPUs (Intel Xeon).", "r²SCAN single points of the bulk references in our DFT code, 5 runs (1 to 16 atoms): 4 to 14 s each on 8 vCPUs (AMD EPYC, Intel Xeon).", "r²SCAN single points of the bulk references in our DFT code, 2 runs (2 atoms): 3 to 6 s each on 16 vCPUs (AMD EPYC)."]}